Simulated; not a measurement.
{"formula": "LaRhPdIn2", "space_group": "P4/nmm", "property": "optical response and colour of a metal", "method": {"name": "r²SCAN", "program": "dft", "known_error": "In our tests on 21 metals, its reflectance near 633 nm missed the measured one by 4 percentage points in the median, but by 19 to 28 in copper, TiN and AuAl₂, and in an earlier test by 38 in VN."}, "notes": ["The spectrum is that of independent particles, without local fields or spin–orbit coupling. The free electrons' damping isn't calculated, but taken as 0.1 eV. The transitions between bands are smeared by 0.1 eV, and their lifetimes, which would smooth peaks and dips, are left out.", "A reflectance is a flat surface's at normal incidence, and the colour is that of its mirror reflection in daylight. They and ε are means over polarisations. The film is free-standing and has that mean ε, and the sunlight is AM1.5G. The sphere is far smaller than the wavelength, and a value for a range is a mean over photon energy.", "r²SCAN misplaces the f levels of La, so the transitions from or to them are unreliable.", "The lowest plasmon is taken as the first energy at which ε₁ rises through zero with an ε₂ under 2, or under 5 if that zero is sharp. The strongest peak of energy loss can lie far higher. Over 8 eV ε₁ often grazes zero, so the plasmon can be many eV wide, and another zero could have counted. Its energy hasn't been tested against measurement."], "values": {"unscreened_plasma_energy_of_free_electrons_eV": 4.02, "least_unscreened_plasma_energy_over_polarisations_eV": 3.36, "polarisation_of_plasmon_and_onset": "across c", "lowest_plasmon_eV": 11.14, "interband_onset_eV": null, "reflectance_percent": {"450 nm": 47, "550 nm": 55, "633 nm": 56, "650 nm": 57}, "permittivity_at_633_nm": {"ε1": -5.5, "ε2": 15}, "interband_ε2": {"0.5 eV": 87, "0.75 eV": 47, "1 eV": 40, "1.25 eV": 23, "1.5 eV": 18, "2 eV": 14, "3 eV": 8.8, "5 eV": 5.3}, "plasmonic_quality_−ε1/ε2_at_633_nm": 0.37, "colour_CIELAB": {"L*": 79, "a*": -2, "b*": 7, "C*": 7}, "sunlight_absorbed_by_an_opaque_piece_percent": 39, "daylight_through_a_10_nm_film_percent": 33, "width_of_hyperbolic_range_eV": 0.0, "absorption_of_a_small_sphere_in_water_um2_per_um3": {"400 to 700 nm": 23, "700 to 1350 nm": 6.0}, "mean_interband_ε2_from_800_to_2500_nm": 39}, "structure": {"origin_choice": 2, "cell": {"a": 4.594, "c": 10.641}, "sites": [["La", "2c", 0.25, 0.25, 0.2292], ["Pd", "2c", 0.25, 0.25, 0.6326], ["Rh", "2a", 0.75, 0.25, 0], ["In", "2b", 0.75, 0.25, 0.5], ["In", "2c", 0.25, 0.25, 0.8777]], "relaxed_in": "r²SCAN", "starting_structure": "a guess, made by putting other elements into a known structure and scaling its cell"}, "ground_state": {"method": "r²SCAN", "program": "dft", "energy_above_hull_meV_per_atom": 58, "magnetic_order": "none"}, "notes_on_the_results": {"notes": ["The free electrons' plasma energy is 4.02 eV (4.3 across c and 3.4 along c). The plasmon is given for light polarised across c, where the crystal conducts best. That polarisation's ε₁ first rises through zero at 5.20 eV, but with an ε₂ of 4.4 that is too damped to count as a plasmon. With such a loss a zero counts only if its width is under a fifth of its energy, and this one's width is 1.57 eV. The lowest zero that is sharp, or has little loss, is the plasmon at 11.14 eV.", "For light polarised across c, the ε₂ of the transitions between bands is already over 1 at 0.3 eV, the lowest energy that is looked at, so no onset is given. A clear window, in which it stays under 1 just above the plasmon, is looked for only where the plasmon lies under 5 eV.", "At 633 nm, by axis, ε is −7.3 + 17i across c and −2.0 + 10i along c. Depending on the polarisation, it reflects 61% across c and 47% along c, a contrast of 14 points.", "The absorption of a small sphere of it in water has no strong, clear peak between 0.5 and 5 eV, but rises to 79 μm² per μm³ by 5 eV. The sphere's plasmon needs ε₁ near −3.5 and a small ε₂.", "From 3.13 eV to 3.69 eV, ε₁ is negative for one polarisation and positive for another, and that is the widest of several such stretches. But to count as hyperbolic it has to be larger in size than ε₂ in both, and no such range is 0.05 eV wide. Within that stretch it comes nearest at 3.56 eV, where ε is −0.91 + 8.9i across c and 1.2 + 11i along c."]}, "run_times": {"this_property": ["r²SCAN single point with independent-particle optics (10 atoms, 256 k-points, 128-point k-mesh for the optics, 184 bands, k·p interpolation between the k-points): 89 s on 4 vCPUs (AMD EPYC)."]}}